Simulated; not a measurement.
{"formula": "ZrB2", "space_group": "P6/mmm", "property": "relaxed structure and ground state", "method": {"name": "PBE0", "program": "dft", "in_general": "The crystal is relaxed with density functional theory in a plane-wave PAW code, using PBE0, a hybrid functional with a quarter of exact exchange, with spin. DFT starts from a learned potential's guess (PET-MAD or PET-OMat) where that lies near the starting structure, and from the starting structure too where the guess goes far. A few collinear magnetic orders are tried wherever a moment survives, and the relaxation keeps the starting symmetry unless such an order lowers it. All this is at 0 K, for perfectly ordered crystals, without zero-point energy, spin–orbit coupling, a Hubbard U or long-range dispersion forces. Here r²SCAN relaxes each crystal first and searches its magnetic orders. PBE0 then relaxes it again on a coarser k-mesh, and its energy is corrected to the usual mesh by the change that r²SCAN shows between the two. In HSE06, where we tested it, that leaves an error of about 2 meV per atom in an insulator, and up to 20 in a metal. Where both functionals give a crystal no moments and a gap of over 0.15 eV, and r²SCAN shows that the coarser mesh displaces its structure, that is corrected in the same way."}, "notes": ["PBE0 began from r²SCAN's result, and ran on a coarser k-mesh. Its energy is corrected to the usual mesh by the change that r²SCAN shows between the two, which in a metal leaves it uncertain by 5 to 20 meV per atom."], "values": {"volume_Å3_per_atom": 10.15, "density_g_per_cm3": 6.15, "formation_energy_eV_per_atom": -1.117, "band_gap_eV": 0.0, "magnetic_order": "none"}, "structure": {"cell": {"a": 3.159, "c": 3.522}, "sites": [["Zr", "1a", 0, 0, 0], ["B", "2d", "1/3", "2/3", 0.5]], "relaxed_in": "PBE0", "starting_structure": "a measured one from the Crystallography Open Database", "before_relaxation": {"space_group": "P6/mmm", "cell": {"a": 3.165, "c": 3.52}, "sites": [["Zr", "1a", 0, 0, 0], ["B", "2d", "1/3", "2/3", 0.5]]}}, "measured": ["Measured at an unlisted temperature: a = 3.165 Å and c = 3.520 Å (Inorganic Materials (USSR) 8, 669, 1972; COD 1510856). The relaxed volume is 0.3% smaller."], "notes_on_the_results": {"notes": ["Relaxed ZrB₂: space group P6/mmm, 3 atoms in the primitive cell, 10.15 Å³ per atom, 6.15 g/cm³", "Neighbours: Zr has 12 B at 2.54 Å and 8 Zr (6 at 3.16 and 2 at 3.52 Å). B has 3 B at 1.82 Å and 6 Zr at 2.54 Å.", "Formation energy: −1.117 eV per atom, from hcp Zr (space group P6_3/mmc) and α-rhombohedral B (space group R-3m).", "Magnetism: no moments. No lower state with moments came from a search in r²SCAN.", "r²SCAN had relaxed the crystal to 10.28 Å³ per atom.", "Band gap (PBE0): none, so it is a metal."]}, "run_times": {"this_calculation": ["r²SCAN single point, 6 runs (3 atoms): from 3 s (900 k-points) to 7 s (1,210 k-points, spin-polarised, light settings) on 4 vCPUs (Intel Xeon), summing to 29 s.", "r²SCAN relaxation, 2 runs (3 atoms): 6 s (1,584 k-points, 5 steps) and 16 s (8,379 k-points, 6 steps) on 4 vCPUs (Intel Xeon).", "PBE0 relaxation (3 atoms, 900 k-points, 5 steps): 2.4 min on 16 vCPUs (Intel Xeon).", "Together these used 42 vCPU-minutes."]}}